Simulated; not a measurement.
{"formula": "Ni7Ga2Ge2", "space_group": "P-6m2", "property": "plasma frequency and Fermi velocity", "method": {"name": "r²SCAN", "program": "The DFT code and BoltzTraP2 26.3.1", "known_error": "In our tests on 28 metals, its plasma frequencies missed the measured ones by 13% in the median and were mostly too high, most of all in the magnets Fe and FeSn, at 1.7 and 2.6 times the measured."}, "notes": ["BoltzTraP2 interpolated the bands from 132 irreducible k-points. The sums over the Fermi surface are at 300 K, without spin–orbit coupling. The plasma frequency is Drude's, unscreened. All electrons are taken to have one mean free path λ, which isn't calculated. Correlations that make electrons heavier are left out."], "values": {"plasma_frequency_eV": 4.81, "rms_fermi_velocity_1e5_m_per_s": 5.31, "resistivity_times_mean_free_path_1e-16_ohm_m2": 11.8, "lowest_plasma_frequency_eV": 2.02, "highest_plasma_frequency_eV": 5.71, "resistivity_times_mean_free_path_along_best_axis_1e-16_ohm_m2": 8.36, "resistivity_times_mean_free_path_along_worst_axis_1e-16_ohm_m2": 65.7}, "structure": {"cell": {"a": 3.945, "c": 9.868}, "sites": [["Ni", "1a", 0, 0, 0], ["Ni", "2h", "1/3", "2/3", 0.1256], ["Ni", "2h", "1/3", "2/3", 0.3757], ["Ni", "2i", "2/3", "1/3", 0.2528], ["Ga", "1e", "2/3", "1/3", 0], ["Ga", "1f", "2/3", "1/3", 0.5], ["Ge", "2g", 0, 0, 0.259]], "relaxed_in": "r²SCAN", "starting_structure": "a calculated one from the Materials Project"}, "ground_state": {"method": "r²SCAN", "program": "dft", "energy_above_hull_meV_per_atom": 50, "magnetic_order": "none"}, "notes_on_the_results": {"notes": ["The plasma frequency is 5.71 eV in the ab plane and 2.02 along c, with a root mean square of 4.81. On their own k-mesh, these sums have 0.38 states per eV and atom at the Fermi level.", "The resistivity times λ is 8.36 × 10⁻¹⁶ Ω m² in the ab plane and 65.7 along c, with a harmonic mean of 11.8."]}, "run_times": {"this_property": ["r²SCAN single point with band energies (11 atoms, 400 k-points, bands at 57 k-points): 15 s on 4 vCPUs (AMD EPYC).", "r²SCAN single point with band energies, 2 runs (11 atoms, 400 k-points): 8 s (bands at 132 k-points) and 28 s (bands at 320 k-points) on 16 vCPUs.", "BoltzTraP2, band interpolation and Boltzmann transport, 2 runs (11 atoms, 7 bands): 6 s (57 irreducible k-points) and 7 s (132 irreducible k-points) on 4 vCPUs (AMD EPYC).", "Together these used 11 vCPU-minutes."]}}